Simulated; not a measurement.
{"formula": "Mn2VAl", "space_group": "P4/mmm", "property": "Bader charges", "method": {"name": "r²SCAN, with Bader's analysis of the density", "program": "our DFT code", "known_error": "In our tests on over 100 crystals, our DFT code's and VASP's mean charges of an element differed by 0.01 e in the median, and by about 0.3 e at most, in perchlorates, where our DFT code's match a calculation with all the electrons."}, "notes": ["A Bader charge is not an oxidation state: in a salt it's usually smaller, and in an alloy it also counts how the atoms share the space.", "Our own script averages the atoms' charges, and gives any maximum of the density on a bond between two like atoms of a non-metal or metalloid to those atoms.", "Electrons between the atoms, as in an electride, count as an atom's unless the density has a maximum there.", "The remaining notes are on the crystal's structure and ground state.", "r²SCAN can give a metal moments that are too large, or that the real one lacks, and can choose the wrong order.", "r²SCAN's large moments on Mn made several metals' volumes over 5% too large in our tests."], "structure": {"cell": {"a": 3.08, "c": 5.907}, "sites": [["Mn", "2g", 0, 0, 0.2418], ["V", "1c", 0.5, 0.5, 0], ["Al", "1d", 0.5, 0.5, 0.5]], "relaxed_in": "r²SCAN", "starting_structure": "a calculated one from the Open Quantum Materials Database"}, "values": {"mean_charges_e": {"Mn": -0.46, "V": 0.58, "Al": 0.34}, "mean_basin_volumes_Å3": {"Mn": 15.5, "V": 11.9, "Al": 13.1}}, "ground_state": {"method": "r²SCAN", "program": "our DFT code", "energy_above_hull_meV_per_atom": 47, "magnetic_order": "ferrimagnetic"}, "notes_on_the_results": {"notes": ["The remaining notes are on the crystal's structure and ground state.", "The crystal lies 47 meV per atom above another structure of this formula, one from the Materials Project in space group Fm-3m."]}, "run_times": {"this_property": ["Our DFT code, r²SCAN single point with Bader charges (4 atoms, 3,600 k-points, spin-polarised): 1.8 min on 4 vCPUs (Intel Xeon)."]}}